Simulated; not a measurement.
{"formula": "Ti8AlGe2", "space_group": "C2/m", "property": "plasma frequency and Fermi velocity", "method": {"name": "r²SCAN", "program": "The DFT code and BoltzTraP2 26.3.1", "known_error": "In our tests on 28 metals, its plasma frequencies missed the measured ones by 13% in the median and were mostly too high, most of all in the magnets Fe and FeSn, at 1.7 and 2.6 times the measured."}, "notes": ["BoltzTraP2 interpolated the bands from 3255 irreducible k-points. The sums over the Fermi surface are at 300 K, without spin–orbit coupling. The plasma frequency is Drude's, unscreened. All electrons are taken to have one mean free path λ, which isn't calculated. Correlations that make electrons heavier are left out.", "These are the figures of the magnetic order that is given, and can change much with that order.", "The remaining notes are on the crystal's structure and ground state.", "r²SCAN can give a metal moments that are too large, or that the real one lacks, and can choose the wrong order."], "values": {"plasma_frequency_eV": 1.61, "rms_fermi_velocity_1e5_m_per_s": 1.69, "resistivity_times_mean_free_path_1e-16_ohm_m2": 34.7, "lowest_plasma_frequency_eV": 1.42, "highest_plasma_frequency_eV": 1.76, "resistivity_times_mean_free_path_along_best_axis_1e-16_ohm_m2": 30.3, "resistivity_times_mean_free_path_along_worst_axis_1e-16_ohm_m2": 44.7}, "structure": {"cell": {"a": 13.914, "b": 4.307, "c": 6.918, "beta": 118.34}, "sites": [["Ti", "4i", 0.093, 0, 0.4472], ["Ti", "4i", 0.1797, 0, 0.9055], ["Ti", "4i", 0.3398, 0, 0.7712], ["Ti", "4i", 0.4681, 0, 0.2511], ["Al", "2a", 0, 0, 0], ["Ge", "4i", 0.299, 0, 0.3432]], "relaxed_in": "r²SCAN", "starting_structure": "a calculated one from the Alexandria database"}, "ground_state": {"method": "r²SCAN", "program": "dft", "energy_above_hull_meV_per_atom": 77, "magnetic_order": "antiferromagnetic"}, "notes_on_the_results": {"notes": ["The plasma frequency is 1.76 eV at 20° from [10−1], 1.62 along b and 1.42 at 20° from [101], with a root mean square of 1.61. On their own k-mesh, these sums have 0.57 states per eV and atom at the Fermi level.", "The resistivity times λ is 30.3 × 10⁻¹⁶ Ω m² at 17° from [10−1], 32.1 along b and 44.7 at 24° from [101], with a harmonic mean of 34.7."]}, "run_times": {"this_property": ["r²SCAN single point with band energies, 17 runs (22 atoms, 240 k-points, spin-polarised): from 34 s (bands at 64 k-points) to 5.3 min (bands at 400 k-points) on 16 vCPUs, summing to 35 min.", "BoltzTraP2, band interpolation and Boltzmann transport, 4 runs (22 atoms, 24 bands): from 7 s (160 irreducible k-points) to 10 s (1,198 irreducible k-points) on 4 vCPUs (Intel Xeon), summing to 33 s.", "BoltzTraP2, band interpolation and Boltzmann transport (22 atoms, 24 bands, 3,255 irreducible k-points): 30 s on 32 vCPUs (Intel Xeon).", "Together these used 9.6 vCPU-hours."]}}